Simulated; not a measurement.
{"formula": "La3Ir7Pd2", "space_group": "R-3m", "property": "relaxed structure and formation energy", "method": {"name": "r²SCAN", "program": "dft", "known_error": "On alloys and other crystals with few anions or none in our tests, it missed measured formation enthalpies by 0.05 eV per atom and volumes by 1.5% on average. Its competing phases and elements may have used any of our builds. Put on one zero, their energies agreed within 0.13 meV per atom in nine of ten, but about one magnetic run in fifty ended in another state."}, "notes": ["A learned potential took the relaxation's first steps, and DFT finished it. No distortion of lower symmetry was looked for, except any that an order of spins or orbitals brings, so the crystal may be unstable against one.", "The values with spin–orbit coupling rest on a further run, with no atom moved. All the others leave it out.", "The hull is built from a list of measured and predicted phases of these elements, in the same method. Most of those were relaxed by a learned potential and then loosely by DFT, which in a few left the potential's cell as it was.", "In our tests the cohesive energies of 22 transition metals missed by 0.4 eV per atom on average, and a compound carries its elements' errors in proportion.", "The states at the Fermi level are averaged over about 0.1 eV.", "A label such as La1 counts that element's sites, in the structure's order.", "The formation energy is relative to double hcp La, fcc Ir and fcc Pd (ferromagnetic in r²SCAN, unlike the real metal; the moments lower that metal by about 10 meV per Pd atom).", "Our list of phases has no other structure of this formula, so none was compared."], "structure": {"cell": {"a": 5.362, "c": 26.776}, "sites": [["La", "3a", 0, 0, 0], ["La", "6c", 0, 0, 0.1398], ["Ir", "3b", 0, 0, 0.5], ["Ir", "18h", 0.166, 0.834, 0.2504], ["Pd", "6c", 0, 0, 0.3329]], "relaxed_in": "r²SCAN", "before_relaxation": {"source": "a calculated one from the Alexandria database", "space_group": "R-3m", "cell": {"a": 5.393, "c": 26.909}, "sites": [["La", "3a", 0, 0, 0], ["La", "6c", 0, 0, 0.1402], ["Ir", "3b", 0, 0, 0.5], ["Ir", "18h", 0.166, 0.834, 0.2501], ["Pd", "6c", 0, 0, 0.3329]]}}, "values": {"formation_energy_eV_per_atom": -0.628, "energy_above_hull_meV_per_atom": 9, "cohesive_energy_eV_per_atom": 6.45, "band_gap_eV": 0.0, "states_at_fermi_level_per_eV_per_atom": 0.86, "unenhanced_sommerfeld_coefficient_mJ_per_K2_per_mol_of_atoms": 2.03, "density_g_per_cm3": 14.76, "volume_Å3_per_atom": 18.52, "magnetic_order": "none", "formation_energy_with_spin_orbit_eV_per_atom": -0.633, "band_gap_with_spin_orbit_eV": 0.0, "states_at_fermi_level_with_spin_orbit_per_eV_per_atom": 0.82, "dimensions_of_bonding": 3, "is_polar": false, "nearest_neighbours_Å": {"Ir–Ir": 2.67, "Ir–Pd": 2.69, "La–Ir": 3.08, "La–Pd": 3.1}, "neighbours": {"La1": "6 Pd at 3.10 Å, 12 Ir at 3.48 Å and 2 La at 3.74 Å", "La2": "12 Ir (6 at 3.08, 3 at 3.18 and 3 at 3.34 Å) and 4 La (3 at 3.41 and 1 at 3.74 Å)", "Ir1": "6 Ir at 2.73 Å and 6 La at 3.18 Å [icosahedron]", "Ir2": "5 Ir (2 at 2.67, 2 at 2.69 and 1 at 2.73 Å), 2 Pd at 2.69 and 2.72 Å and 5 La (2 at 3.08, 1 at 3.34 and 2 at 3.48 Å) [icosahedron]", "Pd": "6 Ir (3 at 2.69 and 3 at 2.72 Å), 3 La at 3.10 Å and 3 Pd at 3.10 Å"}, "lowest_mixture_of_other_formulas": [{"formula": "LaIr2", "space_group": "Fd-3m", "share_of_atoms": 0.583, "formation_energy_eV_per_atom": -0.781, "structure_is_from": "the Materials Project"}, {"formula": "LaPd3", "space_group": "Pm-3m", "share_of_atoms": 0.222, "formation_energy_eV_per_atom": -0.82, "structure_is_from": "the Materials Project"}, {"formula": "Ir", "share_of_atoms": 0.194}], "energy_above_that_mixture_meV_per_atom": 9}, "notes_on_the_results": {"notes": ["No lower state came from starting with parallel or opposed spins."]}, "run_times": {"relaxation_and_ground_state": ["The learned potential PET-MAD, first guess at the structure, which DFT may not use (12 atoms): 8 s on 4 vCPUs (AMD EPYC).", "r²SCAN single point, 16 runs (12 atoms): from 11 s (200 k-points, light settings) to 56 s (196 k-points, spin-polarised, light settings) on 4 vCPUs (Intel Xeon), summing to 8.1 min.", "r²SCAN single point, 5 runs (spin-polarised, light settings): from 27 s to 50 s (both of those: 12 atoms, 196 k-points) on 16 vCPUs (Intel Xeon), summing to 3.3 min.", "r²SCAN relaxation (12 atoms, 196 k-points, 5 steps): 10 s on 16 vCPUs (Intel Xeon).", "r²SCAN single point with band energies (12 atoms, 242 k-points, bands at 98 k-points): 11 s on 16 vCPUs (Intel Xeon).", "r²SCAN single point with density of states (12 atoms, 108 k-points, 864-point k-mesh for the density of states): 12 s on 16 vCPUs (Intel Xeon).", "r²SCAN+SOC single point with density of states (12 atoms, 108 k-points, 864-point k-mesh for the density of states): 28 s on 16 vCPUs (Intel Xeon).", "Together these used 1.7 vCPU-hours."]}}